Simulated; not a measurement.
{"formula": "Sc2RhPt", "space_group": "Fm-3m", "property": "orbital make-up of the electronic states", "method": {"name": "r²SCAN, with Löwdin's projections of the states", "program": "our DFT code", "known_error": "In our tests on 61 crystals, our DFT code and VASP agreed within 0.05 eV on a centre and 1 point on a share nine times in ten, but another choice of orbitals often changes a share by 10 to 60% of itself, and typically moves a centre by 0.1 eV, or by 0.3 for an early metal's d and 0.7 for a metal's p."}, "notes": ["Our DFT code projects the states on free atoms' orbitals, made orthogonal by Löwdin's method, and our own script averages over energy, so counts and shares are approximate.", "A shell's centre is the mean energy of the middle 80% of its filled states, over all its element's atoms, and its marks are the means around their 10% and 90% points. Its count includes its share of the bonds, so a formally empty shell has one too.", "Energies are from the Fermi level, and states are counted down to −12 eV, or −17 for Sc 3d. A shell may have gaps between its marks, so its centre is a mean and needn't be a level. Weight in a distant band can pull a mark far out, and the centre too.", "Densities of states are of both spins, and are converged to about 5%, except beside narrow peaks and in dips. Those at the Fermi level are averaged over about 0.1 eV, so beside a steep edge they take in its tail.", "The rest of the states lies in shells that aren't named, such as most elements' outer s, or in no orbital, as between the atoms. Most metals' empty p shells aren't projected on, so their neighbours' counts and shares take in part of that weight.", "The d shell of Sc is wide enough to take in part of the neighbours' states, so its weight in the filled states and at the Fermi level can be too high.", "These states are calculated without spin–orbit coupling, which would split Pt 5d."], "caution": "The crystal's structure or ground state is in some doubt; see the notes after the results.", "structure": {"cell": {"a": 6.496}, "sites": [["Sc", "8c", 0.25, 0.25, 0.25], ["Rh", "4a", 0, 0, 0], ["Pt", "4b", 0.5, 0.5, 0.5]], "relaxed_in": "r²SCAN", "starting_structure": "a calculated one from the Alexandria database"}, "values": {"filled_shells": {"Sc 3d": {"electrons_per_atom": 1.8, "centre_eV": -2.96, "lower_mark_eV": -4.9, "upper_mark_eV": -0.6}, "Rh 4d": {"electrons_per_atom": 8.5, "centre_eV": -2.73, "lower_mark_eV": -4.4, "upper_mark_eV": -1.6}, "Pt 5d": {"electrons_per_atom": 9.0, "centre_eV": -4.13, "lower_mark_eV": -4.8, "upper_mark_eV": -2.4}}, "states_at_the_fermi_level_per_eV_per_atom": 0.54, "mean_states_per_eV_per_atom_in_ranges_from_the_fermi_level": {"−1.5 to 0 eV": 0.4, "−0.3 to 0 eV": 0.58, "0 to 0.3 eV": 0.58, "0 to 1.5 eV": 0.93}, "shares_at_the_fermi_level_percent": {"Sc 3d": 35, "Rh 4d": 23, "Pt 5d": 15, "the rest": 27}, "states_at_the_fermi_level_per_eV_per_atom_of_its_element": {"Sc 3d": 0.38, "Rh 4d": 0.48, "Pt 5d": 0.32}}, "ground_state": {"method": "r²SCAN", "program": "our DFT code", "energy_above_hull_meV_per_atom": 21, "magnetic_order": "none"}, "notes_on_the_results": {"notes": ["Within 1.5 eV of the Fermi level the density of states, per eV and atom and averaged over about 0.1 eV, is highest (1.75) at the upper end of that range. Within 1.5 eV of the Fermi level it is lowest (0.24) at −0.70 eV.", "The remaining notes are on the crystal's structure and ground state.", "Another structure of this formula, one from Alexandria in space group P4/mmm, lies 6 meV per atom below the crystal."]}, "run_times": {"this_property": ["Our DFT code, r²SCAN single point with density of states (4 atoms, 10×10×10 k-mesh, 18×18×18 k-mesh for the density of states): 12 s on 4 vCPUs (AMD EPYC)."]}}